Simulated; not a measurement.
{"fragment": "BF", "formula": "BF", "face": "W(110)", "about": "Part of a network of reactions for the thermal atomic layer deposition of W on itself. The slab was cut from the crystal at rev-vdW-DF2's lattice (a = 3.172 Å), and is 6.7 Å thick, with its lowest 50% of atoms held. In rev-vdW-DF2's tests of this slab with Cl, CO and an adatom, a finer k-mesh than the energies' moved an energy of adsorption by up to 0.04 eV (2.1%), a wider cell (where the site was the same) by 0.010 eV (0.5%), and more held layers by 0.02 eV (0.8%), where the percentages are of those energies' mean size.", "method": "Plane-wave PAW DFT. rev-vdW-DF2 made the structures and vibrations, from starts that learned potentials proposed, and r²SCAN+rVV10, optB88-vdW and RPBE are single points on those structures. optB88-vdW is close kin to rev-vdW-DF2, so their agreement shows little, and RPBE has no dispersion, so it binds large fragments too weakly. A star marks what is adsorbed. Each fragment is alone in its cell on a clean face, where a film that grows is crowded and rough. Energies are electronic, with no zero-point energy unless they say so. The slab is W64, with its lowest 32 atoms held, in a cell of 1.14 nm² by 25 Å, with a dipole correction. Its k-mesh is 3×3 for structures and 3×3 for energies, which are extrapolated from a Gaussian smearing of 0.2 eV. Each energy had a search for lower electronic states. rev-vdW-DF2's also tested for a magnet, and the other methods have spin only where it found one. Free molecules and solids were relaxed in rev-vdW-DF2 too, in cells and meshes of their own, and each method has one cutoff for them and the slab. Atoms count as bonded within 1.22 times the sum of their covalent radii plus 0.1 Å, and hollows of different stacking aren't told apart. Wavenumbers are with the slab held still, so by the reduced mass the stretch of a bond to one of its atoms is too low, by up to about half where that atom is much the lighter.", "search": "The learned potential PET-MAD relaxed 40 starts, which were made by docking it at random sites. It then tried 16 changes to the lowest. Another learned potential relaxed 48 more starts. DFT relaxed 2 of the proposed structures.", "known_errors": ["Against 9 binding energies of H, O and small molecules on Ru, Rh and Ir, derived from measurements, the mean absolute error was 0.33 eV (29% of the mean size) in rev-vdW-DF2, 0.49 (43%) in r²SCAN+rVV10, 0.33 (29%) in optB88-vdW and 0.29 (25%) in RPBE. In rev-vdW-DF2, all of them were too strong. RPBE's error is mostly that of NH₃ and two alkanes, which it binds too weakly or not at all. In rev-vdW-DF2, 7 differences between them of over 0.2 eV (0.61 on average) were 25% off, and 100% had the right sign. So rev-vdW-DF2 missed our pass mark (0.2 eV and 25%, with differences under 50% off and 85% right in sign). Trends between faces are barely tested. No measured case had a halogen, a precursor or a large ligand, or was on Mo or a compound.", "A random 75 early fragments were searched again, about three times as hard and from another seed. In rev-vdW-DF2 that found a state over 0.1 eV lower (3% of a mean formation energy) in 6 of them, by at most 0.8 eV. The larger ones among them had had about 50 to 65 starts on PET-MAD, where later ones have 112."], "formation_energy_eV": {"reaction": "BH3(g) + HF(g) → BF* + 2 H2(g)", "rev-vdW-DF2": -2.83, "r²SCAN+rVV10": -3.0, "optB88-vdW": -2.74, "RPBE": -2.46, "range": "0.54 eV, 20% of their mean size (0.26 eV without RPBE)", "signs": "agree"}, "in_rev-vdW-DF2": {"bonded": "B to 4 W", "bonds_to_the_slab_Å": {"B1–W(s)": [2.24, 2.24, 2.63, 2.63]}, "own_bonds_Å": {"B1–F2": 1.34}, "bader_charge_e": -0.54, "bader_charges_e": {"B1": 0.31, "F2": -0.84}, "work_function_eV": {"clean": 5.02, "with_it": 5.29}, "d_band_centre_of_the_bonded_atoms_when_clean_eV": 0.0, "largest_move_of_a_slab_atom_Å": 0.08, "wavenumbers_cm-1": "86 132 265 318 363 1184", "structure_Å": "B1 0.00 0.00 1.51; F2 0.00 0.00 2.85; W(s) -0.95 -1.35 0.00; W(s) -1.79 1.26 0.06; W(s) 1.79 -1.27 0.06; W(s) 0.95 1.35 0.00"}, "run_times": ["a search for a fragment's poses with the learned potential PET-MAD (66 atoms): 153 s on 16 vCPUs (Intel Xeon).", "relaxations with a learned potential, and not DFT (66 atoms): 6 s on one shared H100.", "rev-vdW-DF2 relaxation of a slab, 3 runs (64 to 66 atoms): 78 to 439 s each on 16 vCPUs (Intel Xeon).", "rev-vdW-DF2 single point on a slab, with a search for lower electronic states, 3 runs (64 to 66 atoms): 122 to 417 s each on 16 vCPUs (AMD EPYC, Intel Xeon).", "r²SCAN+rVV10 single point on a slab, with a search for lower electronic states, 2 runs (64 to 66 atoms): 151 to 280 s each on 16 vCPUs (AMD EPYC, Intel Xeon).", "optB88-vdW single point on a slab, with a search for lower electronic states, 2 runs (64 to 66 atoms): 45 to 74 s each on 16 vCPUs (AMD EPYC, Intel Xeon).", "RPBE single point on a slab, with a search for lower electronic states, 2 runs (64 to 66 atoms): 29 to 41 s each on 16 vCPUs (AMD EPYC).", "rev-vdW-DF2 force constants of an adsorbate by finite differences in the DFT code (66 atoms): 333 s on 16 vCPUs (AMD EPYC)."]}